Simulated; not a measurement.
{"formula": "Zr2ZnAl", "space_group": "I4/mmm", "property": "plasma frequency and Fermi velocity", "method": {"name": "r²SCAN", "program": "The DFT code and BoltzTraP2 26.3.1", "known_error": "In our tests on 28 metals, its plasma frequencies missed the measured ones by 13% in the median and were mostly too high, most of all in the magnets Fe and FeSn, at 1.7 and 2.6 times the measured."}, "notes": ["BoltzTraP2 interpolated the bands from 1590 irreducible k-points. The sums over the Fermi surface are at 300 K, without spin–orbit coupling. The plasma frequency is Drude's, unscreened. All electrons are taken to have one mean free path λ, which isn't calculated. Correlations that make electrons heavier are left out."], "values": {"plasma_frequency_eV": 4.08, "rms_fermi_velocity_1e5_m_per_s": 3.87, "resistivity_times_mean_free_path_1e-16_ohm_m2": 12.4, "lowest_plasma_frequency_eV": 2.61, "highest_plasma_frequency_eV": 4.65, "resistivity_times_mean_free_path_along_best_axis_1e-16_ohm_m2": 9.77, "resistivity_times_mean_free_path_along_worst_axis_1e-16_ohm_m2": 26.4}, "structure": {"cell": {"a": 4.335, "c": 8.003}, "sites": [["Zr", "4d", 0, 0.5, 0.25], ["Zn", "2a", 0, 0, 0], ["Al", "2b", 0, 0, 0.5]], "relaxed_in": "r²SCAN", "starting_structure": "a calculated one from the Alexandria database"}, "ground_state": {"method": "r²SCAN", "program": "dft", "energy_above_hull_meV_per_atom": 68, "magnetic_order": "none"}, "notes_on_the_results": {"notes": ["The plasma frequency is 4.65 eV in the ab plane and 2.61 along c, with a root mean square of 4.08. On their own k-mesh, these sums have 0.80 states per eV and atom at the Fermi level.", "The resistivity times λ is 9.77 × 10⁻¹⁶ Ω m² in the ab plane and 26.4 along c, with a harmonic mean of 12.4."]}, "run_times": {"this_property": ["r²SCAN single point with band energies, 6 runs (4 atoms, 600 k-points): from 8 s (bands at 320 k-points) to 22 s (bands at 625 k-points) on 4 vCPUs, summing to 95 s.", "r²SCAN single point with band energies (4 atoms, 600 k-points, bands at 1,590 k-points): 8 s on 16 vCPUs (Intel Xeon).", "BoltzTraP2, band interpolation and Boltzmann transport, 4 runs (4 atoms): from 6 s (5 bands, 100 irreducible k-points) to 19 s (5 bands, 1,590 irreducible k-points) on 4 vCPUs (Intel Xeon), summing to 40 s.", "Together these used 11 vCPU-minutes."]}}